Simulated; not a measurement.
{"formula": "HfZr2Ru5B2", "space_group": "P4/mbm", "property": "orbital make-up of the electronic states", "method": {"name": "r²SCAN, with Löwdin's projections of the states", "program": "our DFT code", "known_error": "In our tests on 61 crystals, our DFT code and VASP agreed within 0.05 eV on a centre and 1 point on a share nine times in ten, but another choice of orbitals often changes a share by 10 to 60% of itself, and typically moves a centre by 0.1 eV, or by 0.3 for an early metal's d and 0.7 for a metal's p."}, "notes": ["Our DFT code projects the states on free atoms' orbitals, made orthogonal by Löwdin's method, and our own script averages over energy, so counts and shares are approximate.", "A shell's centre is the mean energy of the middle 80% of its filled states, over all its element's atoms, and its marks are the means around their 10% and 90% points. Its count includes its share of the bonds, so a formally empty shell has one too.", "Energies are from the Fermi level, and states are counted down to −12 eV, or −17 for Hf 5d, Zr 4d and B 2p. A shell may have gaps between its marks, so its centre is a mean and needn't be a level. Weight in a distant band can pull a mark far out, and the centre too.", "Densities of states are of both spins, and are converged to about 5%, except beside narrow peaks and in dips. Those at the Fermi level are averaged over about 0.1 eV, so beside a steep edge they take in its tail.", "The rest of the states lies in shells that aren't named, such as most elements' outer s, or in no orbital, as between the atoms. Most metals' empty p shells aren't projected on, so their neighbours' counts and shares take in part of that weight.", "These states are calculated without spin–orbit coupling, which would split Hf 5d."], "structure": {"cell": {"a": 9.483, "c": 3.122}, "sites": [["Hf", "2a", 0, 0, 0], ["Zr", "4g", 0.175, 0.675, 0], ["Ru", "2c", 0, 0.5, 0.5], ["Ru", "8j", 0.0727, 0.2206, 0.5], ["B", "4g", 0.3781, 0.8781, 0]], "relaxed_in": "r²SCAN", "starting_structure": "a calculated one from the Alexandria database"}, "values": {"filled_shells": {"Hf 5d": {"electrons_per_atom": 2.9, "centre_eV": -2.4, "lower_mark_eV": -4.4, "upper_mark_eV": -0.8}, "Zr 4d": {"electrons_per_atom": 2.8, "centre_eV": -2.43, "lower_mark_eV": -5.0, "upper_mark_eV": -0.6}, "Ru 4d": {"electrons_per_atom": 7.3, "centre_eV": -2.47, "lower_mark_eV": -4.9, "upper_mark_eV": -0.7}, "B 2p": {"electrons_per_atom": 2.4, "centre_eV": -3.91, "lower_mark_eV": -5.6, "upper_mark_eV": -1.1}}, "states_at_the_fermi_level_per_eV_per_atom": 0.54, "mean_states_per_eV_per_atom_in_ranges_from_the_fermi_level": {"−1.5 to 0 eV": 1.04, "−0.3 to 0 eV": 0.7, "0 to 0.3 eV": 0.38, "0 to 1.5 eV": 0.27}, "shares_at_the_fermi_level_percent": {"Ru 4d": 53, "Zr 4d": 18, "B 2p": 7, "Hf 5d": 6, "the rest": 17}, "states_at_the_fermi_level_per_eV_per_atom_of_its_element": {"Hf 5d": 0.32, "Zr 4d": 0.49, "Ru 4d": 0.57, "B 2p": 0.19}}, "ground_state": {"method": "r²SCAN", "program": "our DFT code", "energy_above_hull_meV_per_atom": 0, "magnetic_order": "none"}, "notes_on_the_results": {"notes": ["Within 1.5 eV of the Fermi level the density of states, per eV and atom and averaged over about 0.1 eV, is highest (1.31) at −1.40 eV. Within 1.5 eV of the Fermi level it is lowest (0.17) at +0.85 eV."]}, "run_times": {"this_property": ["Our DFT code, r²SCAN single point with density of states (20 atoms, 176 k-points, 1,029-point k-mesh for the density of states): 44 s on 16 vCPUs (Intel Xeon)."]}}